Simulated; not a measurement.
{"formula": "MgZrPt2Bi2", "space_group": "I-42d", "property": "orbital make-up of the electronic states", "method": {"name": "r²SCAN, with Löwdin's projections of the states", "program": "our DFT code", "known_error": "In our tests on 61 crystals, our DFT code and VASP agreed within 0.05 eV on a centre and 1 point on a share nine times in ten, but another choice of orbitals often changes a share by 10 to 60% of itself, and typically moves a centre by 0.1 eV, or by 0.3 for an early metal's d and 0.7 for a metal's p."}, "notes": ["Our DFT code projects the states on free atoms' orbitals, made orthogonal by Löwdin's method, and our own script averages over energy, so counts and shares are approximate.", "A shell's centre is the mean energy of the middle 80% of its filled states, over all its element's atoms, and its marks are the means around their 10% and 90% points. Its count includes its share of the bonds, so a formally empty shell has one too.", "Energies are from the Fermi level, and states are counted down to −12 eV, or −17 for Zr 4d, Bi 6s and Bi 6p. A shell may have gaps between its marks, so its centre is a mean and needn't be a level. Weight in a distant band can pull a mark far out, and the centre too.", "Densities of states are of both spins, and are converged to about 5%, except beside narrow peaks and in dips. Those at the Fermi level are averaged over about 0.1 eV, so beside a steep edge they take in its tail.", "The rest of the states lies in shells that aren't named, such as most elements' outer s, or in no orbital, as between the atoms. Most metals' empty p shells aren't projected on, so their neighbours' counts and shares take in part of that weight.", "These states are calculated without spin–orbit coupling, which would split Bi 6p and Pt 5d."], "caution": "The crystal's structure or ground state is in some doubt; see the notes after the results.", "values": {"filled_shells": {"Zr 4d": {"electrons_per_atom": 2.9, "centre_eV": -2.86, "lower_mark_eV": -6.2, "upper_mark_eV": -0.6}, "Pt 5d": {"electrons_per_atom": 9.1, "centre_eV": -4.05, "lower_mark_eV": -5.2, "upper_mark_eV": -2.5}, "Bi 6s": {"electrons_per_atom": 1.8, "centre_eV": -11.78, "lower_mark_eV": -12.4, "upper_mark_eV": -6.5}, "Bi 6p": {"electrons_per_atom": 3.7, "centre_eV": -3.69, "lower_mark_eV": -6.2, "upper_mark_eV": -1.1}}, "states_at_the_fermi_level_per_eV_per_atom": 0.027, "mean_states_per_eV_per_atom_in_ranges_from_the_fermi_level": {"−1.5 to 0 eV": 0.37, "−0.3 to 0 eV": 0.073, "0 to 0.3 eV": 0.043, "0 to 1.5 eV": 0.35}, "shares_at_the_fermi_level_percent": {"Zr 4d": 59, "Bi 6p": 14, "Pt 5d": 8, "Bi 6s": 4, "the rest": 14}, "states_at_the_fermi_level_per_eV_per_atom_of_its_element": {"Zr 4d": 0.097, "Pt 5d": 0.007, "Bi 6s": 0.003, "Bi 6p": 0.012}}, "structure": {"cell": {"a": 6.49, "c": 13.005}, "sites": [["Mg", "4a", 0, 0, 0], ["Zr", "4b", 0, 0, 0.5], ["Pt", "8d", 0.2659, 0.25, 0.125], ["Bi", "8c", 0, 0, 0.2433]], "relaxed_in": "r²SCAN", "starting_structure": "a calculated one from the Open Quantum Materials Database"}, "ground_state": {"method": "r²SCAN", "program": "our DFT code", "energy_above_hull_meV_per_atom": 0, "magnetic_order": "none"}, "notes_on_the_results": {"notes": ["Within 1.5 eV of the Fermi level the density of states, per eV and atom and averaged over about 0.1 eV, is highest (0.96) at +1.40 eV. Within 1.5 eV of the Fermi level it is lowest (0.022) at +0.05 eV.", "The remaining notes are on the crystal's structure and ground state.", "The ground state's bands, in r²SCAN, touch or overlap only slightly, and that functional can close a real gap."]}, "run_times": {"this_property": ["Our DFT code, r²SCAN single point with density of states (12 atoms, 5×5×5 k-mesh, 12×12×12 k-mesh for the density of states): 53 s on 16 vCPUs (AMD EPYC)."]}}